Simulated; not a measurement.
{"step": "SiF* → F* + Si*", "covered_by": "O*, 15 in the cell, or 12.1 a nm²", "face": "tetragonal WSi₂(112)", "about": "Part of a network of reactions for the thermal atomic layer deposition of WSi2 on itself. The slab was cut from the crystal at rev-vdW-DF2's lattice (a = 3.226, c = 7.858 Å), and is 8.4 Å thick, with its lowest 57% of atoms held and Si outermost. In rev-vdW-DF2 it had the lowest surface energy of 19 endings of 9 low-index faces that aren't polar, each in its smallest cell, at chemical potentials midway between those of the film's equilibria with its two neighbouring solids. In rev-vdW-DF2's tests of this slab with Cl, CO and an adatom, a finer k-mesh than the energies' moved an energy of adsorption by up to 0.005 eV (0.3%), a wider cell (where the site was the same) by 0.04 eV (2.4%), and more held layers by 0.09 eV (5.5%), where the percentages are of those energies' mean size. Its outer atoms shift off their symmetric places, in patterns that lie within 0.02 eV a cell of one another. The film is taken to be this form of the crystal, though it may grow in another, or be amorphous.", "method": "Plane-wave PAW DFT in our DFT code. rev-vdW-DF2 made the structures and vibrations, from starts that learned potentials proposed, and r²SCAN+rVV10, optB88-vdW and RPBE are single points on those structures. optB88-vdW is close kin to rev-vdW-DF2, so their agreement shows little. RPBE has no dispersion, so it binds large fragments too weakly, to the slab and to each other. A star marks what is adsorbed. Energies are electronic, with no zero-point energy unless they say so. PET-MAD ran with D3 dispersion. The slab is W24Si60, with its lowest 48 atoms held, in a cell of 1.24 nm² by 25 Å, with a dipole correction. Its k-mesh is 2×2 shifted for structures and 3×3 for energies, which are extrapolated from a Gaussian smearing of 0.2 eV. Each energy had a search for lower electronic states. rev-vdW-DF2's also tested for a magnet, and the other methods have spin only where it found one. In a bond or a structure the slab's atoms are marked (s) and the layer's (l), and z is from the slab's highest atom under the layer alone. Atoms count as bonded within 1.22 times the sum of their covalent radii plus 0.1 Å, and hollows of different stacking aren't told apart. Wavenumbers are with the slab held still, so by the reduced mass the stretch of a bond to one of its atoms is too low, by up to about half where that atom is much the lighter. The layer is held still too, so the stretch of a heavy atom's bond to one of its light atoms can be several times too low. The layer's copies are spectators, and whatever the equation names is added to them. Every structure has that same count, which stay whole on the slab but are arranged anew, and its energy is taken against the layer alone, as its own search arranged it, which needn't be the lowest way. What is added can squeeze the spectators into the rest of a small cell, which can cost more than on a wide face at this coverage. Only a metal atom that is added, bare or in a complex, may bond to spectators, and not if one of its ligands is their like. Any other bond to one counts as another species, and so as another step. Whether such a layer would form, or last at a process's temperature, isn't tested here. Each reactant and product is at its lowest found, in a cell of its own with the whole layer.", "the_layer_alone_in_rev-vdW-DF2": {"copies_by_their_bonds": {"O to 2 Si": 9, "O to 2 Si and 1 W": 6}, "copies_under_a_slab_atom": 3, "it_rebuilds_the_face": "It moves atoms of the slab by up to about 1.4 Å."}, "search": "The learned potential PET-MAD began 18 scans and 40 guesses with the bonds half made, tried tops in 80 further arrangements of the spectators, and refined the lowest. DFT tried 3 of its lowest paths, and a lower one may exist. Moves between sites, of the spectators too, are taken to be faster than the step.", "known_errors": ["Against 15 barriers of small molecules on Ru, Rh, Ir and NiAl, derived from measurements (three are those of functionals that match molecular beams, one of them RPBE), the mean absolute error was 0.41 eV (46% of the mean size) in rev-vdW-DF2, 0.50 (55%) in r²SCAN+rVV10, 0.35 (39%) in optB88-vdW and 0.16 (18%) in RPBE. On average rev-vdW-DF2 put the 7 from the gas 0.56 eV (77%) too low, the 5 splittings on the surface 0.29 eV (31%) too low and the 3 recombinations 0.28 eV (22%) too high. In rev-vdW-DF2, 29 differences between them of over 0.2 eV (0.87 on average) were 58% off, and 86% had the right sign. So rev-vdW-DF2 missed our pass mark (0.2 eV and 25%, with differences under 50% off and 85% right in sign). RPBE met it. Trends between faces are barely tested. No measured case had a halogen, a precursor or a large ligand, or was on Mo or a silicide.", "That check is of clean faces. Among spectators only two values were checked, water's binding among O on Ru and CO's barrier to burning among O on Rh (with 0.44 of a layer, against the measured 0.5), and the mean absolute error was 0.18 eV (20% of the mean size) in rev-vdW-DF2, 0.33 (37%) in r²SCAN+rVV10, 0.18 (21%) in optB88-vdW and 0.27 (30%) in RPBE. These are too few for a pass.", "A lower arrangement may exist. A fragment that is no step's reactant has seldom had such a start.", "Of 161 random states and tops on covered faces, a search twice as long from another seed found one lower by over 0.1 eV for 29 (18%), by 1.12 eV at most, and only a higher one for 25. It found one for 1 of the 2 that had none.", "In 14 random cases with no spin in the narrower cells, VASP's r²SCAN+rVV10 gave the saddles' heights over their two ends within 0.008 eV of this program's on average (1.0% of their mean size), and 0.04 eV at worst."], "outcome": "The top is a saddle that was converged on DFT's forces, with a negative curvature along its mode. DFT relaxations from its two sides gave the structures before and after it. Those could stop at 0.05 eV/Å, so either may be a shelf and no true minimum.", "top_above_the_reactants_eV": {"covered": {"rev-vdW-DF2": 0.51, "r²SCAN+rVV10": 0.62, "optB88-vdW": 0.48, "RPBE": 0.59, "range": "0.14 eV, 25% of their mean size (0.14 eV without RPBE)"}, "clean": {"rev-vdW-DF2": 0.69, "r²SCAN+rVV10": 0.96, "optB88-vdW": 0.68, "RPBE": 0.73}}, "top_above_the_products_eV": {"covered": {"rev-vdW-DF2": 1.18, "r²SCAN+rVV10": 1.39, "optB88-vdW": 1.2, "RPBE": 0.98, "range": "0.41 eV, 35% of their mean size (0.21 eV without RPBE)"}, "clean": {"rev-vdW-DF2": 1.33, "r²SCAN+rVV10": 1.56, "optB88-vdW": 1.32, "RPBE": 1.4}}, "reaction_energy_eV": {"covered": {"rev-vdW-DF2": -0.66, "r²SCAN+rVV10": -0.77, "optB88-vdW": -0.72, "RPBE": -0.38, "range": "0.39 eV, 62% of their mean size (0.11 eV without RPBE)", "signs": "agree"}, "clean": {"rev-vdW-DF2": -0.64, "r²SCAN+rVV10": -0.6, "optB88-vdW": -0.65, "RPBE": -0.67}}, "rise_of_the_top_from_the_clean_face_eV": {"rev-vdW-DF2": 0.4, "r²SCAN+rVV10": -0.08, "optB88-vdW": 0.42, "RPBE": 0.51, "range": "0.59 eV, 167% of their mean size (0.50 eV without RPBE)", "signs": "differ"}, "rates": {"about": "By transition-state theory, at kT/h over the highest in free energy of the top and the two sides, with no tunnelling, diffusion or count of equivalent paths. Where two fragments meet, a constant is per site, and is to be multiplied by both coverages. The adsorbate's atoms vibrate harmonically on a rigid slab, with imaginary modes and those under 50 cm⁻¹ raised to that, which understates the entropy of what is loosely bound. They leave out the layer's own vibrations and the entropy of its arrangements.", "°C": [200, 300, 400], "forward": {"rev-vdW-DF2_zero_point_change_to_the_top_eV": -0.02, "rev-vdW-DF2_prefactor_over_the_top_at_300_°C_per_s": "2.7e+12", "log10_rate_constant_per_s": {"rev-vdW-DF2": [7.2, 8.1, 8.8], "r²SCAN+rVV10": [6.1, 7.2, 8.0], "optB88-vdW": [7.6, 8.4, 9.1], "RPBE": [6.3, 7.4, 8.2], "range": [1.5, 1.2, 1.1], "range_without_RPBE": [1.5, 1.2, 1.1]}}, "backward": {"rev-vdW-DF2_zero_point_change_to_the_top_eV": -0.03, "rev-vdW-DF2_prefactor_over_the_top_at_300_°C_per_s": "6.8e+12", "log10_rate_constant_per_s": {"rev-vdW-DF2": [0.6, 2.8, 4.3], "r²SCAN+rVV10": [-1.7, 0.9, 2.7], "optB88-vdW": [0.3, 2.6, 4.1], "RPBE": [2.7, 4.5, 5.8], "range": [4.4, 3.6, 3.1], "range_without_RPBE": [2.3, 1.9, 1.6]}}}, "in_rev-vdW-DF2": {"apart": {"SiF*": "Si to 3 Si and 2 W", "F*": "F to 1 Si", "Si*": "Si to 4 Si and 1 W"}, "along_the_path": {"before": {"eV_against_the_top_on_the_structures_mesh": -0.51, "parting_F1–Si2_Å": 1.62, "bonded": "Si to 3 Si and 2 W"}, "top": {"eV_against_the_top_on_the_structures_mesh": 0.0, "parting_F1–Si2_Å": 1.84, "bonded": "F to 1 Si; Si to 4 Si and 2 W"}, "after": {"eV_against_the_top_on_the_structures_mesh": -0.68, "parting_F1–Si2_Å": 3.06, "bonded": "F to 1 Si; Si to 3 Si and 3 W"}}, "at_the_top": {"bonds_to_the_slab_Å": {"F1–Si(s)": [2.04], "Si2–Si(s)": [2.4, 2.43, 2.85, 2.87], "Si2–W(s)": [2.52, 2.68]}, "own_bonds_Å": {"F1–Si2": 1.84}, "bader_charge_e": -0.42, "bader_charges_e": {"F1": -0.87, "Si2": 0.46}, "work_function_eV": {"the_layer_alone": 5.66, "with_it": 5.75}, "wavenumbers_cm-1": "141i 189 211 261 340 452", "to_the_nearest_spectators_Å": ["F1–O(l) 2.68", "F1–O(l) 3.07", "Si2–O(l) 3.40"], "structure_Å": "F1 0.00 0.00 0.91; Si2 1.07 0.37 -0.54; Si(s) -1.74 0.09 -0.15; Si(s) 0.22 -0.70 -2.55; W(s) -0.68 1.64 -1.83; W(s) 2.63 -1.41 -1.80; Si(s) 3.36 0.94 -0.98; Si(s) 1.06 3.24 -0.48; O(l) -1.80 -1.62 -0.24; O(l) -3.06 0.30 0.85; O(l) 0.47 -2.73 0.71"}}, "doubts": ["Some of these results are doubtful; see the notes after them."], "notes_on_the_results": {"doubts": ["SiF*, with the layer, moves an atom of the slab by about 1.72 Å, so it doesn't simply lie on the face as that was cut.", "In rev-vdW-DF2 3 of 6 starts of SiF* didn't stay as they were. The lowest of those moved an atom of the surface by 2.1 Å, 0.58 eV below the given state, which may be short-lived.", "SiF* on the clean face moves distant atoms of the slab by up to 0.41 Å, so its energy may include a change of the face itself.", "F*, with the layer, moves an atom of the slab by about 1.98 Å, so it doesn't simply lie on the face as that was cut.", "Si*, with the layer, moves an atom of the slab by about 1.56 Å, so it doesn't simply lie on the face as that was cut.", "The top, with the layer, moves an atom of the slab by about 1.71 Å, so it doesn't simply lie on the face as that was cut.", "The clean face's top moves distant atoms of the slab by up to 0.45 Å, so its energy may include a change of the face itself."]}, "run_times": ["a search for a fragment's layers with the learned potential PET-MAD (113 atoms): 4,256 s on 16 vCPUs (AMD EPYC).", "anneals by molecular dynamics, and relaxations with a learned potential, and not DFT (99 atoms): 131 s on one shared H100.", "relaxations with a learned potential, and not DFT (99 atoms): 2 s on one shared H100.", "rev-vdW-DF2 relaxation of a slab in our DFT code, 3 runs (99 atoms): 96 to 440 s each on 16 vCPUs (AMD EPYC, Intel Xeon).", "rev-vdW-DF2 single point on a slab in our DFT code, with a search for lower electronic states, 3 runs (99 to 101 atoms): 31 to 345 s each on 16 vCPUs (AMD EPYC, Intel Xeon).", "a search for a fragment's poses with the learned potential PET-MAD (86 atoms): 156 s on 16 vCPUs (AMD EPYC).", "a search for a step's saddles with the learned potential PET-MAD, 2 runs (86 to 101 atoms): 744 to 2,919 s each on 16 vCPUs (AMD EPYC, Intel Xeon).", "a search for a fragment's poses among spectators with the learned potential PET-MAD (101 atoms): 1,108 s on 16 vCPUs (AMD EPYC).", "rev-vdW-DF2 search for a saddle and its ends in our DFT code, with the learned potential PET-MAD choosing the steps (101 atoms): 816 s on 16 vCPUs (Intel Xeon).", "r²SCAN+rVV10 single point on a slab in our DFT code, with a search for lower electronic states, 2 runs (99 to 101 atoms): 160 to 207 s each on 16 vCPUs (AMD EPYC, Intel Xeon).", "optB88-vdW single point on a slab in our DFT code, with a search for lower electronic states, 2 runs (99 to 101 atoms): 34 to 53 s each on 16 vCPUs (AMD EPYC).", "RPBE single point on a slab in our DFT code, with a search for lower electronic states, 2 runs (99 to 101 atoms): 44 to 61 s each on 16 vCPUs (AMD EPYC, Intel Xeon).", "rev-vdW-DF2 force constants of an adsorbate by finite differences in our DFT code (101 atoms): 296 s on 16 vCPUs (Intel Xeon)."]}